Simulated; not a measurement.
{"formula": "Cd2GeSiP4", "space_group": "I-4", "property": "spin–orbit splittings at the band edges", "method": {"name": "r²SCAN with spin–orbit coupling", "program": "dft", "known_error": "In our tests on 11 semiconductors with no atom heavier than tellurium, r²SCAN's split-off energies were typically 5% under the measured ones (in Carrier and Wei, arXiv:cond-mat/0403409), while its gaps are usually too narrow, and its spin splittings have had only one test against measurement (Sakano et al., arXiv:1205.3005)."}, "notes": ["The bands, and so the gap, were made self-consistent with spin–orbit coupling, with no atom moved.", "Coordinates of k are in the reciprocal axes of the conventional cell.", "The remaining notes are on the crystal's structure and ground state.", "The gap in r²SCAN is typically 20 to 30% too narrow, by our tests."], "values": {"r²SCAN_gap_without_the_coupling_eV": 1.62, "r²SCAN_gap_with_the_coupling_eV": 1.61, "valence_top_at": "Γ", "conduction_bottom_at": "zone-boundary point k = (0.5, 0.5, 0)", "valence_spin_splitting_meV": 0, "valence_spin_splitting_coefficient_α_eV_Å": "under 0.05", "conduction_spin_splitting_meV": 0, "conduction_spin_splitting_coefficient_α_eV_Å": 0.08}, "structure": {"cell": {"a": 5.73, "c": 10.643}, "sites": [["Cd", "2a", 0, 0, 0], ["Cd", "2c", 0, 0.5, 0.25], ["Ge", "2b", 0, 0, 0.5], ["Si", "2d", 0, 0.5, 0.75], ["P", "8g", 0.2101, 0.256, 0.628]], "relaxed_in": "r²SCAN", "starting_structure": "a calculated one from the Open Quantum Materials Database"}, "ground_state": {"method": "r²SCAN", "program": "dft", "energy_above_hull_meV_per_atom": 0, "magnetic_order": "none"}, "notes_on_the_results": {"notes": ["Without the coupling, the valence edge at Γ has three levels within 231 meV. With it, the second pair of levels there lies 209 meV lower than the first, and the third 266 meV lower. The closest fit to one threefold level has a split-off energy of 78 meV. That doesn't count as a value, since unrelated levels can fit an energy so far under their spread by chance.", "Without the coupling, the conduction edge isn't a threefold level that lies clear of the other bands, so it gets no split-off energy.", "Spins at the valence edge: the band's two branches lie within 1 meV of each other. Near Γ they have no splitting that is linear in k, or one with a coefficient under 0.05 eV Å.", "Spins at the conduction edge: the band's two branches lie within 1 meV of each other. Near the zone-boundary point k = (0.5, 0.5, 0) they part by 2αk, with a linear coefficient α of 0.08 eV Å roughly along [1 1 0] and next to nothing across it. The spins mix Rashba's pattern with a radial one. Their component along any one axis makes up at most 86% of their squared length, with each direction of k weighted by its splitting squared. The points that are equivalent to it, or nearly, have other axes, and over them all the share is 49%."]}, "run_times": {"this_property": ["r²SCAN+SOC single point with band energies (8 atoms, 4×4×4 k-mesh, with a search for the band edges): 68 s on 16 vCPUs (Intel Xeon)."]}}